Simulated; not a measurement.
{"formula": "CoGaAlO4", "space_group": "P4_122", "property": "effective masses", "method": {"name": "r²SCAN+U without spin–orbit coupling or phonons, as the bare bands' conductivity masses, averaged over each edge's carriers at 300 K", "program": "The DFT code and BoltzTraP2 26.3.1"}, "notes": ["A carrier's mass is the harmonic mean over directions.", "The distance to the next band is the least at one k-point, among the states within 0.1 eV of the edge.", "The moments are held in their order, which a real crystal may have lost at 300 K. Another order, even of nearly the same energy, can halve or double a heavy mass.", "These masses can depend strongly on the U, and with the same U two codes differed by a quarter in one of our tests. Real carriers in such a crystal may hop as small polarons, which are left out.", "The remaining notes are on the crystal's structure and ground state.", "In our tests on oxides, the gap in r²SCAN with a U missed measured ones by 0.5 eV on average, and was about as often too wide as too narrow.", "r²SCAN+U can choose the wrong magnetic order, or give one to a crystal that really has none."], "caution": "Some of these results are doubtful; see the notes after them.", "values": {"electron_mass_mₑ": 0.4, "electron_density_of_states_mass_mₑ": 0.37, "effective_density_of_conduction_states_at_300_K_per_cm3": 5.7e+18, "distance_to_the_next_conduction_band_of_its_spin_eV": 0.11, "hole_mass_mₑ": 13, "hole_masses_by_direction_mₑ": {"in the ab plane": 11, "along c": 18}, "hole_density_of_states_mass_mₑ": 7.2, "effective_density_of_valence_states_at_300_K_per_cm3": 4.9e+20, "distance_to_the_next_valence_band_of_its_spin_eV": 0.0}, "structure": {"cell": {"a": 5.825, "c": 8.151}, "sites": [["Co", "4a", 0, 0.2412, 0], ["Ga", "4b", 0.5, 0.2422, 0], ["Al", "4c", 0.2572, 0.2572, 0.375], ["O", "8d", 0.0007, 0.2636, 0.7445], ["O", "8d", 0.2622, 0.4924, 0.9926]], "relaxed_in": "r²SCAN+U (U = 2.3 eV on Co)", "starting_structure": "a calculated one from the Open Quantum Materials Database"}, "ground_state": {"method": "r²SCAN+U", "program": "dft", "energy_above_hull_meV_per_atom": 65, "magnetic_order": "antiferromagnetic"}, "notes_on_the_results": {"notes": ["The magnetic cell is twice as large as the crystal's primitive cell. That folds the bands, so the next band can be the same one, brought from another wavevector.", "A check of the slopes at some points suggests that the interpolation makes the holes about 8% too heavy.", "The remaining notes are on the crystal's structure and ground state.", "Another structure of this formula, one from OQMD in space group P4_122 too but with its atoms arranged differently, lies 59 meV per atom below the crystal."], "on_the_method": {"known_error": "We have no test on magnets or on bands as narrow as its holes', whose masses depend strongly on the functional and the U, and whose real carriers often hop as small polarons."}}, "run_times": {"this_property": ["r²SCAN+U single point with band energies, 8 runs (56 atoms, 96 k-points, spin-polarised): from 47 s (bands at 5 k-points) to 5.6 min (bands at 160 k-points) on 16 vCPUs, summing to 26 min.", "BoltzTraP2, band interpolation and Boltzmann transport (56 atoms, 34 bands, 138 irreducible k-points): 18 s on 4 vCPUs (AMD EPYC).", "Together these used 6.9 vCPU-hours."]}}